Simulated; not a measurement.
{"formula": "La2Sn2O7", "space_group": "Fd-3m", "property": "core-level binding energy in X-ray photoemission", "of": {"line": "O 1s"}, "method": {"name": "HSE06 without the valence electrons' spin–orbit coupling, with a core electron taken out of one atom in a supercell of 88 atoms, and the valence electrons relaxed (ΔSCF)", "program": "dft", "known_error": "In our tests without moments, this calculation in HSE06 missed 25 measured lines of B to Ti by 0.45 eV on average, mostly on the low side."}, "notes": ["The hole leaves the supercell charged. The DFT code adds 0.45 eV for its periodic images, with the electrons' permittivity of 4.2 that it gives in r²SCAN.", "Counted from the valence band's top, an energy tells as much of that top as of the atom's charge, and a spectrum that is counted from the Fermi level would lie higher.", "The sites of O are numbered as the structure lists them, and a value without a site is the mean over its atoms.", "The energies are the calculation's own, with no measured line to set their scale. In the supercell, the DFT code's search for a lower state of the electrons was off. Satellites, vibrations and surfaces are left out.", "The remaining notes are on the crystal's structure and ground state.", "The gap in r²SCAN is typically 20 to 30% too narrow, by our tests."], "values": {"binding_energy_from_the_valence_band_top_eV": 526.39, "binding_energy_from_the_valence_band_top_by_site_eV": {"O1": 526.52, "O2": 526.37}, "counted_from": "the valence band's top"}, "structure": {"origin_choice": 2, "cell": {"a": 10.728}, "sites": [["La", "16c", 0, 0, 0], ["Sn", "16d", 0.5, 0.5, 0.5], ["O", "8a", 0.125, 0.125, 0.125], ["O", "48f", 0.4201, 0.125, 0.125]], "relaxed_in": "r²SCAN", "starting_structure": "a calculated one from the Materials Project"}, "ground_state": {"method": "r²SCAN", "program": "dft", "energy_above_hull_meV_per_atom": 0, "magnetic_order": "none"}, "notes_on_the_results": {"notes": ["The same calculation in plain r²SCAN gives a mean of 527.75 eV. Part of that difference is the core's own, and alike in all of the element's crystals."]}, "run_times": {"this_property": ["HSE06 single point (22 atoms, 16 k-points): 12 s on 16 vCPUs (AMD EPYC).", "r²SCAN DFPT permittivity and Born charges with their ground state (22 atoms, 3×3×3 k-mesh, 3×3×3 k-mesh for the density and further k-points of its own for the field's response): 14 s on 16 vCPUs (AMD EPYC).", "pydefect, image-charge correction: 2 s on 4 vCPUs (AMD EPYC).", "HSE06 ΔSCF core-level binding energy from a ground state and a spin-polarised core-hole run, 2 runs (88 atoms, 4 k-points): 15 to 32 min each on 32 vCPUs.", "r²SCAN single point (22 atoms, 16 k-points): 5 s on 4 vCPUs (AMD EPYC).", "r²SCAN ΔSCF core-level binding energy from a ground state and a spin-polarised core-hole run, 2 runs (88 atoms, 4 k-points): 52 to 63 s each on 16 vCPUs (AMD EPYC).", "Together these used 26 vCPU-hours."]}}